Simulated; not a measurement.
{"formula": "EuNiAs2", "space_group": "Cmcm", "property": "Bader charges", "method": {"name": "r²SCAN, with Bader's analysis of the density", "program": "our DFT code", "known_error": "In our tests on over 100 crystals, our DFT code's and VASP's mean charges of an element differed by 0.01 e in the median, and by about 0.3 e at most, in perchlorates, where our DFT code's match a calculation with all the electrons."}, "notes": ["Sites are numbered by element in the order of the structure's list, and are given only where an element's atoms differ by 0.05 e or more.", "A Bader charge is not an oxidation state: in a salt it's usually smaller, and in an alloy it also counts how the atoms share the space.", "Our own script averages the atoms' charges, and gives any maximum of the density on a bond between two like atoms of a non-metal or metalloid to those atoms.", "Electrons between the atoms, as in an electride, count as an atom's unless the density has a maximum there.", "The remaining notes are on the crystal's structure and ground state.", "r²SCAN puts Eu's filled 4f levels too high, which narrows the gap of a compound of divalent Eu or closes it, and its volume can be 5% too small.", "r²SCAN can choose the wrong magnetic order in a metal."], "values": {"mean_charges_e": {"Eu": 1.4, "Ni": -0.08, "As": -0.66}, "charges_of_unlike_sites_e": {"As1": -0.78, "As2": -0.53}, "mean_basin_volumes_Å3": {"Eu": 19.1, "Ni": 13.2, "As": 22.2}}, "structure": {"cell": {"a": 4.298, "b": 15.995, "c": 4.458}, "sites": [["Eu", "4c", 0, 0.1065, 0.25], ["Ni", "4c", 0, 0.3132, 0.25], ["As", "4c", 0, 0.459, 0.25], ["As", "4c", 0, 0.748, 0.25]], "relaxed_in": "r²SCAN", "starting_structure": "a calculated one from the Alexandria database"}, "ground_state": {"method": "r²SCAN", "program": "our DFT code", "energy_above_hull_meV_per_atom": 0, "magnetic_order": "antiferromagnetic"}, "run_times": {"this_property": ["Our DFT code, r²SCAN single point with Bader charges (16 atoms, 288 k-points, spin-polarised): 3.8 min on 16 vCPUs (Intel Xeon)."]}}